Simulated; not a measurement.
{"series": "Grain boundaries in Ag (fcc): symmetric tilt about [001]", "what_changes": "the tilt angle, which is 0° on (100)", "about": "These values are gathered from the members' own records, and the series may have further members that aren't given here. A pair of members is compared in the methods that have both. The methods disagree on it if two put it in opposite orders, each by more than any stated margin, and it's otherwise too close to tell if one is within that margin. Signs are counted likewise. A percentage is null where the mean size is within the margin. Agreement between methods doesn't show that they're right.", "quantities": [{"quantity": "the boundary's energy, in J/m²", "methods_and_checks": ["DFT at 0 K in the DFT code, on the lowest form that a search with potentials found, but for any that was set aside. r²SCAN relaxed it, and PBEsol and RPBE are single points, scaled to their own bulk volumes. The parted faces keep the boundary's repeat, with no larger reconstruction, and may keep part of the boundary. This sort missed its lab check, of clean boundaries in metals. The median of three of our higher-energy boundaries stood for a polycrystal. The energies were measured hot, and ours are at 0 K. Works of separation are unchecked."], "members": [{"member": "18.9°, Σ37 (610)[001] symmetric tilt boundary", "r²SCAN": 0.528, "PBEsol": 0.631, "RPBE": 0.418}, {"member": "22.6°, Σ13 (510)[001] symmetric tilt boundary", "r²SCAN": 0.545, "PBEsol": 0.65, "RPBE": 0.434}, {"member": "28.1°, Σ17 (410)[001] symmetric tilt boundary", "r²SCAN": 0.558, "PBEsol": 0.671, "RPBE": 0.439}, {"member": "36.9°, Σ5 (310)[001] symmetric tilt boundary", "r²SCAN": 0.552, "PBEsol": 0.659, "RPBE": 0.435}, {"member": "53.1°, Σ5 (210)[001] symmetric tilt boundary", "r²SCAN": 0.581, "PBEsol": 0.707, "RPBE": 0.462}, {"member": "61.9°, Σ17 (530)[001] symmetric tilt boundary", "r²SCAN": 0.537, "PBEsol": 0.641, "RPBE": 0.424}, {"member": "67.4°, Σ13 (320)[001] symmetric tilt boundary", "r²SCAN": 0.49, "PBEsol": 0.585, "RPBE": 0.389}, {"member": "73.7°, Σ25 (430)[001] symmetric tilt boundary", "note": "The grains are distorted even in their middles (an atom's neighbours lie up to 0.14 Å from their places), so the two boundaries interact. ", "r²SCAN": 0.422, "PBEsol": 0.496, "RPBE": 0.338}, {"member": "77.3°, Σ41 (540)[001] symmetric tilt boundary", "note": "Few or none of the search's random starts led straight to this form, so a lower one may well exist. The grains are distorted even in their middles (an atom's neighbours lie up to 0.23 Å from their places), so the two boundaries interact. ", "r²SCAN": 0.335, "PBEsol": 0.403, "RPBE": 0.267}], "agreement": {"margin": 0.02, "all methods": {"on_each_member's_sign": {"agree": 9, "disagree": 0}, "on_each_pair's_order": {"agree": 27, "disagree": 0, "too_close_to_tell": 9}}, "PBEsol against r²SCAN": {"on_each_member's_sign": {"agree": 9, "disagree": 0}, "on_each_pair's_order": {"agree": 29, "disagree": 0, "too_close_to_tell": 7}, "mean_difference": 0.0994, "mean_absolute_difference_as_percent_of_the_mean_size": 19.7, "mean_absolute_difference_in_changes_between_members_as_percent_of_their_mean_size": 24.5}, "RPBE against r²SCAN": {"on_each_member's_sign": {"agree": 9, "disagree": 0}, "on_each_pair's_order": {"agree": 27, "disagree": 0, "too_close_to_tell": 9}, "mean_difference": -0.105, "mean_absolute_difference_as_percent_of_the_mean_size": 20.7, "mean_absolute_difference_in_changes_between_members_as_percent_of_their_mean_size": 22.4}}}, {"quantity": "the work of separation, in J/m²", "methods_and_checks": ["DFT at 0 K in the DFT code, on the lowest form that a search with potentials found, but for any that was set aside. r²SCAN relaxed it, and PBEsol and RPBE are single points, scaled to their own bulk volumes. The parted faces keep the boundary's repeat, with no larger reconstruction, and may keep part of the boundary. This sort missed its lab check, of clean boundaries in metals. The median of three of our higher-energy boundaries stood for a polycrystal. The energies were measured hot, and ours are at 0 K. Works of separation are unchecked."], "members": [{"member": "18.9°, Σ37 (610)[001] symmetric tilt boundary", "r²SCAN": 1.59, "PBEsol": 1.73, "RPBE": 0.9}, {"member": "22.6°, Σ13 (510)[001] symmetric tilt boundary", "r²SCAN": 1.6, "PBEsol": 1.73, "RPBE": 0.9}, {"member": "28.1°, Σ17 (410)[001] symmetric tilt boundary", "r²SCAN": 1.6, "PBEsol": 1.73, "RPBE": 0.9}, {"member": "36.9°, Σ5 (310)[001] symmetric tilt boundary", "r²SCAN": 1.64, "PBEsol": 1.78, "RPBE": 0.94}, {"member": "53.1°, Σ5 (210)[001] symmetric tilt boundary", "r²SCAN": 1.65, "PBEsol": 1.77, "RPBE": 0.93}, {"member": "61.9°, Σ17 (530)[001] symmetric tilt boundary", "r²SCAN": 1.68, "PBEsol": 1.83, "RPBE": 0.96}, {"member": "67.4°, Σ13 (320)[001] symmetric tilt boundary", "r²SCAN": 1.75, "PBEsol": 1.91, "RPBE": 1.01}, {"member": "73.7°, Σ25 (430)[001] symmetric tilt boundary", "note": "The grains are distorted even in their middles (an atom's neighbours lie up to 0.14 Å from their places), so the two boundaries interact. ", "r²SCAN": 1.8, "PBEsol": 1.98, "RPBE": 1.05}, {"member": "77.3°, Σ41 (540)[001] symmetric tilt boundary", "note": "Few or none of the search's random starts led straight to this form, so a lower one may well exist. The grains are distorted even in their middles (an atom's neighbours lie up to 0.23 Å from their places), so the two boundaries interact. ", "r²SCAN": 1.88, "PBEsol": 2.07, "RPBE": 1.12}], "agreement": {"margin": 0.04, "all methods": {"on_each_member's_sign": {"agree": 9, "disagree": 0}, "on_each_pair's_order": {"agree": 23, "disagree": 0, "too_close_to_tell": 13}}, "PBEsol against r²SCAN": {"on_each_member's_sign": {"agree": 9, "disagree": 0}, "on_each_pair's_order": {"agree": 25, "disagree": 0, "too_close_to_tell": 11}, "mean_difference": 0.149, "mean_absolute_difference_as_percent_of_the_mean_size": 8.8, "mean_absolute_difference_in_changes_between_members_as_percent_of_their_mean_size": 23.8}, "RPBE against r²SCAN": {"on_each_member's_sign": {"agree": 9, "disagree": 0}, "on_each_pair's_order": {"agree": 23, "disagree": 0, "too_close_to_tell": 13}, "mean_difference": -0.72, "mean_absolute_difference_as_percent_of_the_mean_size": 42.7, "mean_absolute_difference_in_changes_between_members_as_percent_of_their_mean_size": 25.2}}}, {"quantity": "the excess volume, in Å³/Å²", "methods_and_checks": ["DFT at 0 K in the DFT code, on the lowest form that a search with potentials found, but for any that was set aside. r²SCAN relaxed it, and PBEsol and RPBE are single points, scaled to their own bulk volumes. The parted faces keep the boundary's repeat, with no larger reconstruction, and may keep part of the boundary. This sort missed its lab check, of clean boundaries in metals. The median of three of our higher-energy boundaries stood for a polycrystal. The energies were measured hot, and ours are at 0 K. Works of separation are unchecked."], "members": [{"member": "18.9°, Σ37 (610)[001] symmetric tilt boundary", "r²SCAN": 0.26}, {"member": "22.6°, Σ13 (510)[001] symmetric tilt boundary", "r²SCAN": 0.3}, {"member": "28.1°, Σ17 (410)[001] symmetric tilt boundary", "r²SCAN": 0.37}, {"member": "36.9°, Σ5 (310)[001] symmetric tilt boundary", "r²SCAN": 0.39}, {"member": "53.1°, Σ5 (210)[001] symmetric tilt boundary", "r²SCAN": 0.32}, {"member": "61.9°, Σ17 (530)[001] symmetric tilt boundary", "r²SCAN": 0.31}, {"member": "67.4°, Σ13 (320)[001] symmetric tilt boundary", "r²SCAN": 0.26}, {"member": "73.7°, Σ25 (430)[001] symmetric tilt boundary", "note": "The grains are distorted even in their middles (an atom's neighbours lie up to 0.14 Å from their places), so the two boundaries interact. ", "r²SCAN": 0.19}, {"member": "77.3°, Σ41 (540)[001] symmetric tilt boundary", "note": "Few or none of the search's random starts led straight to this form, so a lower one may well exist. The grains are distorted even in their middles (an atom's neighbours lie up to 0.23 Å from their places), so the two boundaries interact. ", "r²SCAN": 0.19}]}]}